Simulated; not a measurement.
{"material": "amorphous Ge₂₆Sb₂₁Se₃₀Te₂₃", "family": "selector and phase-change alloys", "design": {"base": "Te", "second": "Ge", "second_percent": 26, "third": "Se", "third_percent": 30, "fourth": "Sb", "fourth_percent": 21}, "nominal_atomic_percent": {"Ge": 26.0, "Sb": 21.0, "Se": 30.0, "Te": 23.0}, "method": "A learned potential (a NEP) cooled 6 melts of about 100 atoms (starting temperature 1200 K) at 0.7 K/ps, under 0.3 GPa, and another, PET-MAD, annealed them. r²SCAN+rVV10 then relaxed each glass's atoms and volume at 0 K. The melts were cooled under a load, which was chosen to bring six trial glasses near their measured densities. So fast a quench leaves more disorder than a real glass has, and the composition may really crystallise or unmix. VASP then calculated the cells in r²SCAN+rVV10 at one k-point, without spin. A cell counts as relaxed if no force is over 0.15 eV/Å. A learned potential proposes how the ions follow a strain or a field, and directions in which it slides are pinned. That can leave one cell's modulus a fifth too high. The moduli are Voigt's averages, an upper bound. Neighbours are counted within 0.4 Å of the sum of their covalent radii but not across four-membered rings, and their means are over the atoms. The mean bond length averages each kind of bond's median. The formation energy is from the elements' crystals and molecules, whose runs had their own cutoff and k-meshes, with no correction. The electrons' responses are plain r²SCAN's. The spectrum is of independent electrons on a finer mesh, with the empty bands raised by HSE06's shift. Tauc's line is fitted where α is 100,000 to 400,000 per cm. The index is at 1550 nm, from that spectrum alone. The index leaves out the defects' absorption, below the Tauc gap or under 0.25 eV in r²SCAN. A nearly gapless cell's index can be a fifth from the others'.", "check_against_measurements": {"summary": "Against measurements on chalcogenide films and glasses, this method's mean error, and its root-mean-square error in a change, were: density 3% low and 4% (32 cases, and 1 with no value); Young's modulus 14% low and 20% (32 cases); index 7% high and 11% (18 cases); dielectric constant κ 4% high and 24% (8 cases, and 2 with no value); Tauc gap 22% low and 29% (27 cases). Over amorphous materials of all sorts, they were 1% high and 2% for 50 bond lengths, and 1% high and 13% for 53 coordination numbers. Between like materials the Tauc gap did no better than predicting no change. There were too few cases to judge dielectric constant κ. No formation energy or thermal conductivity was compared.", "properties": {"density": {"bar": "met", "least_change_taken_as_resolved": "10%"}, "Young's modulus": {"bar": "missed, with an error in a change of 20%, against a bar of 13% and 44% for predicting no change", "least_change_taken_as_resolved": "22%"}, "refractive index": {"bar": "missed, with an error in a change of 11%, against a bar of 3.5% and 22% for predicting no change", "least_change_taken_as_resolved": "13%"}, "mean bond length": {"bar": "missed, with an error in a change of 2.7% among films, against a bar of 2% and 22% for predicting no change", "least_change_taken_as_resolved": "4%"}, "mean coordination number": {"bar": "missed, with an error in a change of 13% (15% among films), against a bar of 10% and 69% for predicting no change", "least_change_taken_as_resolved": "17%"}}, "failed": {"Tauc gap, between like materials": "an error in a change of 29%, against a bar of 9% and 24% for predicting no change"}}, "remarks": ["Tauc's line is fitted to the cells' mean r²SCAN spectrum of independent electrons, raised by that much, where α is 100,000 to 400,000 cm⁻¹."], "caution": "Some of these results are doubtful; see the notes after them.", "density_g_per_cm3": {"mean": 5.307, "standard_error": 0.046, "cells": 6}, "youngs_modulus_gpa": {"mean": 24.906, "standard_error": 1.421, "cells": 6}, "refractive_index": {"mean": 4.135, "standard_error": 0.166, "cells": 4}, "static_dielectric_constant": {"mean": 24.927, "standard_error": 2.513, "cells": 3}, "tauc_gap_ev": {"mean": 0.719, "standard_error": 0.043, "cells": 4}, "mean_coordination": {"mean": 2.823, "standard_error": 0.026, "cells": 6}, "mean_bond_length_angstrom": {"mean": 2.653, "standard_error": 0.013, "cells": 6}, "formation_energy_ev_per_atom": {"mean": -0.062, "standard_error": 0.002, "cells": 6}, "reuss_lower_bound_on_youngs_modulus_gpa": 23.302, "neighbours": {"Ge": {"Ge": {"number": 0.372, "median_distance_angstrom": 2.55}, "Sb": {"number": 0.333, "median_distance_angstrom": 2.752}, "Se": {"number": 1.718, "median_distance_angstrom": 2.444}, "Te": {"number": 1.135, "median_distance_angstrom": 2.706}}, "Sb": {"Ge": {"number": 0.413, "median_distance_angstrom": 2.752}, "Sb": {"number": 0.603, "median_distance_angstrom": 2.92}, "Se": {"number": 1.079, "median_distance_angstrom": 2.66}, "Te": {"number": 1.151, "median_distance_angstrom": 2.881}}, "Se": {"Ge": {"number": 1.489, "median_distance_angstrom": 2.444}, "Sb": {"number": 0.756, "median_distance_angstrom": 2.66}}, "Te": {"Ge": {"number": 1.283, "median_distance_angstrom": 2.706}, "Sb": {"number": 1.051, "median_distance_angstrom": 2.881}}}, "spectrum": {"note": "Near and below the gap it includes the defect states that so fast a quench leaves.", "photon_energy_ev": [0.2, 0.7, 1.2, 1.7, 2.2, 2.7, 3.2, 3.7], "epsilon_2": [0.0, 1.032, 4.844, 9.655, 12.572, 14.121, 14.397, 13.713]}, "notes_on_the_results": {"remarks": ["Cell 1 gave no response to a field. Its ε∞ was very uneven or far too large, as a level in the gap can make it, and is left out.", "Cell 3's response to a field is kept, but is doubtful. Its gap in r²SCAN is under 0.25 eV on the spectrum's finer mesh, and defect levels often inflate such a cell's ε∞, which here is 14.7.", "Where a cell's gap on that mesh is over 0.25 eV, ε∞ is 12.5, 12.7.", "HSE06's highest filled and lowest empty levels at Γ, which may be a defect's, lie 0.71, 0.91, 0.75, 0.98 eV apart in the cells. It puts the six levels on each side of the gap 0.31 eV further apart, on average, than r²SCAN does.", "The cells' own indices are 4.573, 3.925, 4.160, 3.861, and those cells' mean density is 5.273 g/cm³.", "These cells' mean spectrum absorbs at the index's wavelength (α is about 20,000 cm⁻¹), so that figure is the real part."]}, "run_times": ["melt and quench on a learned NEP in LAMMPS, and an anneal on PET-MAD-S 1.6, 6 runs (96 to 104 atoms): 726 to 1,140 s each on 4 vCPUs (AMD EPYC, Intel Xeon).", "r²SCAN+rVV10 relaxation in VASP, 6 runs (96 to 104 atoms): 702 to 1,949 s each on 16 vCPUs (AMD EPYC).", "r²SCAN response to a field in VASP, 4 runs (96 to 104 atoms): 3,192 to 9,360 s each on 16 vCPUs (AMD EPYC).", "r²SCAN+rVV10 force constants in VASP, 4 runs (96 to 104 atoms): 483 to 984 s each on 16 vCPUs (AMD EPYC, Intel Xeon).", "r²SCAN+rVV10 elastic constants in VASP, 6 runs (96 to 104 atoms): 735 to 1,640 s each on 16 vCPUs (AMD EPYC).", "HSE06 levels in VASP, 4 runs (96 to 104 atoms): 173 to 304 s each on 16 vCPUs (AMD EPYC).", "r²SCAN optical spectrum in VASP, 4 runs (96 to 104 atoms): 511 to 1,093 s each on 16 vCPUs (AMD EPYC)."]}